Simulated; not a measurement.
{"formula": "FrHS3", "space_group": "P2_1", "property": "refractive index and optical absorption", "method": {"name": "r²SCAN+rVV10 by independent particles, moved to HSE06's gap, without excitons, local fields, phonons or spin–orbit coupling", "program": "dft", "known_error": "In our tests on 54 crystals with direct gaps over 1.2 eV, it missed the refractive index measured below the gap by 3% on average, while Abbe numbers were about a quarter too high, and absorption near the edge was often only half the measured."}, "notes": ["Local fields, which are strong in a molecule or a molecular ion, would lower the index most along its bonds, and can halve the birefringence.", "The onsets share the error of HSE06's gap. In our tests on 150 semiconductors to which it gave 1 to 4 eV, HSE06 missed the measured gap by 0.3 eV on average, and was up to about 1 eV too narrow in ionic ones.", "Coordinates of k are in the reciprocal axes of the conventional cell.", "The remaining notes are on the crystal's structure and ground state.", "Nearly all the compounds of Fr from which the hull is built are copies of like elements' compounds, so a missing competing phase is likelier than usual.", "The gap in r²SCAN+rVV10 is typically 20 to 30% too narrow, by our tests."], "caution": "The crystal's structure or ground state is in some doubt; see the notes after the results.", "values": {"refractive_index_at_long_wavelengths": 1.96, "electronic_permittivity": 3.85, "refractive_index_at_589_nm": 2.04, "refractive_index_at_589_nm_by_polarisation": {"at 6° from c": 1.95, "along b": 2.04, "nearly perpendicular to the bc plane": 2.12}, "birefringence_at_long_wavelengths": 0.143, "birefringence_at_589_nm": 0.171, "abbe_number": 15, "onset_of_direct_absorption_at_1_per_μm_eV": 3.06, "onset_above_band_gap_eV": 0.25, "onset_of_direct_absorption_at_10_per_μm_eV": 3.42, "direct_absorption_at_589_nm_per_μm": 0, "efficiency_of_an_ideal_solar_cell_0.5_μm_thick_by_direct_absorption_percent": 3.6}, "structure": {"cell": {"a": 4.805, "b": 8.373, "c": 7.733, "beta": 116.18}, "sites": [["Fr", "2a", 0.1489, 0, 0.2046], ["H", "2a", 0.3701, 0.4822, 0.2365], ["S", "2a", 0.0073, 0.8782, 0.623], ["S", "2a", 0.2097, 0.5708, 0.3183], ["S", "2a", 0.3982, 0.8153, 0.8648]], "relaxed_in": "r²SCAN+rVV10", "starting_structure": "a guess, made by putting other elements into another crystal's structure, with its cell estimated from like compounds, by learned potentials and a fit to DFT's volumes"}, "ground_state": {"method": "r²SCAN+rVV10", "program": "dft", "energy_above_hull_meV_per_atom": 34, "magnetic_order": "none"}, "notes_on_the_results": {"notes": ["Every transition is moved up by 0.81 eV, which makes the least direct gap 3.01 eV, as in HSE06. The band gap in HSE06 is 2.81 eV, and without phonons nothing is absorbed between the two.", "The transition across r²SCAN+rVV10's least direct gap, at the zone-boundary point k = (0, 0, 0.5), is weak: its Kane energy 2|p|²/m is 0.26 eV, as a mean over polarisations. The first transition at that point whose mean Kane energy is 1 eV or more lies 1.93 eV higher.", "Some polarisation reaches 1 per μm at 3.01 eV, and at 3.24 eV all of them do, a spread of 0.23 eV. The first polarisation lies along b and the last perpendicular to the ab plane, 90° apart.", "Up to 10 eV, the mean ε₂, smoothed by 0.1 eV, has 7 peaks, of which the lowest in energy and the most prominent are 1.5 at 3.5 eV, 4.4 at 6.1 eV, 7.4 at 8.5 eV and 5.7 at 9.3 eV.", "Sunlight (AM1.5G) offers 3.0 mA/cm² above the band gap of 2.81 eV, of which a film 500 nm thick on a mirror, with no reflection at its front, absorbs 1.6 by direct transitions. With only the radiative loss of a perfect absorber with that gap, a film's efficiency would be 3.6%.", "The remaining notes are on the crystal's structure and ground state.", "The crystal's relaxation moved far from the starting structure."]}, "run_times": {"this_property": ["HSE06 single point with band energies (10 atoms, 45 k-points, bands at 8 k-points): 25 s on 16 vCPUs (Intel Xeon).", "r²SCAN+rVV10 single point with independent-particle optics, 2 runs (10 atoms, 60 k-points): 80 s (1 k-point for the optics, 19 empty bands) and 6.5 min (50 empty bands, k·p interpolation between the k-points) on 4 vCPUs (Intel Xeon).", "Together these used 38 vCPU-minutes."]}}